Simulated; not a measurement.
{"formula": "BaSr5Bi4", "space_group": "C2/m", "property": "orbital make-up of the electronic states", "method": {"name": "r²SCAN+rVV10, with Löwdin's projections of the states", "program": "our DFT code", "known_error": "In our tests on 61 crystals, our DFT code and VASP agreed within 0.05 eV on a centre and 1 point on a share nine times in ten, but another choice of orbitals often changes a share by 10 to 60% of itself, and typically moves a centre by 0.1 eV, or by 0.3 for an early metal's d and 0.7 for a metal's p."}, "notes": ["Our DFT code projects the states on free atoms' orbitals, made orthogonal by Löwdin's method, and our own script averages over energy, so counts and shares are approximate.", "A shell's centre is the mean energy of the middle 80% of its filled states, over all its element's atoms, and its marks are the means around their 10% and 90% points. Its count includes its share of the bonds, so a formally empty shell has one too.", "Energies are from the Fermi level, and states are counted down to −17 eV. A shell may have gaps between its marks, so its centre is a mean and needn't be a level. Weight in a distant band can pull a mark far out, and the centre too.", "Densities of states are of both spins, and are converged to about 5%, except beside narrow peaks and in dips. Those at the Fermi level are averaged over about 0.1 eV, so beside a steep edge they take in its tail.", "The rest of the states lies in shells that aren't named, such as most elements' outer s, or in no orbital, as between the atoms. Most metals' empty p shells aren't projected on, so their neighbours' counts and shares take in part of that weight.", "The empty d shells of Ba and Sr are projected on for the shares, and not for the counts.", "The d shells of Ba and Sr are wide enough to take in part of the neighbours' states, so their weight at the Fermi level can be too high.", "These states are calculated without spin–orbit coupling, which would split Ba 5p and Bi 6p."], "caution": "The crystal's structure or ground state is in some doubt; see the notes after the results.", "structure": {"cell": {"a": 17.646, "b": 5.583, "c": 8.383, "beta": 90.36}, "sites": [["Ba", "2a", 0, 0, 0], ["Sr", "2c", 0, 0, 0.5], ["Sr", "4i", 0.3387, 0, 0.9857], ["Sr", "4i", 0.3403, 0, 0.5191], ["Bi", "4i", 0.1886, 0, 0.2501], ["Bi", "4i", 0.4788, 0, 0.2555]], "relaxed_in": "r²SCAN+rVV10", "starting_structure": "a calculated one from the Alexandria database"}, "values": {"filled_shells": {"Ba 5p": {"electrons_per_atom": 6.0, "centre_eV": -14.51, "lower_mark_eV": -14.6, "upper_mark_eV": -14.4}, "Bi 6s": {"electrons_per_atom": 1.8, "centre_eV": -10.59, "lower_mark_eV": -10.8, "upper_mark_eV": -10.2}, "Bi 6p": {"electrons_per_atom": 4.9, "centre_eV": -2.07, "lower_mark_eV": -3.1, "upper_mark_eV": -1.1}}, "states_at_the_fermi_level_per_eV_per_atom": 0.03, "mean_states_per_eV_per_atom_in_ranges_from_the_fermi_level": {"−1.5 to 0 eV": 0.33, "−0.3 to 0 eV": 0.055, "0 to 0.3 eV": 0.074, "0 to 1.5 eV": 0.61}, "shares_at_the_fermi_level_percent": {"Bi 6p": 48, "Sr 4d": 33, "Ba 5d": 7, "Bi 6s": 2, "the rest": 10}, "states_at_the_fermi_level_per_eV_per_atom_of_its_element": {"Ba 5d": 0.02, "Sr 4d": 0.02, "Bi 6s": 0.001, "Bi 6p": 0.036}}, "ground_state": {"method": "r²SCAN+rVV10", "program": "our DFT code", "energy_above_hull_meV_per_atom": 67, "magnetic_order": "none"}, "notes_on_the_results": {"notes": ["Within 1.5 eV of the Fermi level the density of states, per eV and atom and averaged over about 0.1 eV, is highest (1.26) at the upper end of that range. Within 1.5 eV of the Fermi level it is lowest (0.027) at +0.05 eV.", "The remaining notes are on the crystal's structure and ground state.", "The ground state's bands, in r²SCAN+rVV10, touch or overlap only slightly, and that functional can close a real gap."]}, "run_times": {"this_property": ["Our DFT code, r²SCAN+rVV10 single point with density of states, 2 runs (10 atoms, 245 k-points, 1,352-point k-mesh for the density of states): 86 s to 1.8 min each on 16 vCPUs (AMD EPYC).", "Of these, the runs added for the analysis of the shells (methods run: r²SCAN+rVV10) used 23 vCPU-minutes.", "Of these, the runs added for the analysis of the Fermi level (methods run: r²SCAN+rVV10) used 29 vCPU-minutes.", "A calculation may also rest on runs that weren't added for it."]}}